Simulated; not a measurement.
{"formula": "Sr4Pd2Ag5", "space_group": "P2/m", "property": "relaxed structure and formation energy", "method": {"name": "r²SCAN", "program": "dft", "known_error": "On alloys and other crystals with few anions or none in our tests, it missed measured formation enthalpies by 0.05 eV per atom and volumes by 1.5% on average. Its competing phases and elements may have used any of our builds. Put on one zero, their energies agreed within 0.13 meV per atom in nine of ten, but about one magnetic run in fifty ended in another state."}, "notes": ["The hull is built from a list of measured and predicted phases of these elements, in the same method. Most of those were relaxed by a learned potential and then loosely by DFT, which in a few left the potential's cell as it was.", "In our tests the cohesive energies of 22 transition metals missed by 0.4 eV per atom on average, and a compound carries its elements' errors in proportion.", "The states at the Fermi level are averaged over about 0.1 eV.", "A label such as Sr1 counts that element's sites, in the structure's order.", "The formation energy is relative to fcc Sr (ferromagnetic in r²SCAN, unlike the real metal; the moments lower that metal by about 8 meV per Sr atom), fcc Pd (ferromagnetic in r²SCAN, unlike the real metal; the moments lower that metal by about 10 meV per Pd atom) and fcc Ag.", "Our list of phases has no other structure of this formula, so none was compared."], "structure": {"cell": {"a": 7.445, "b": 4.399, "c": 8.682, "beta": 91.99}, "sites": [["Sr", "2m", 0.264, 0, 0.5999], ["Sr", "2m", 0.277, 0, 0.1383], ["Pd", "2n", 0.4155, 0.5, 0.362], ["Ag", "1b", 0, 0.5, 0], ["Ag", "2n", 0.0448, 0.5, 0.3371], ["Ag", "2n", 0.3531, 0.5, 0.8752]], "relaxed_in": "r²SCAN", "before_relaxation": {"source": "a calculated one from the Alexandria database", "space_group": "P2/m", "cell": {"a": 7.652, "b": 4.302, "c": 8.954, "beta": 90.76}, "sites": [["Sr", "2m", 0.2638, 0, 0.5996], ["Sr", "2m", 0.2834, 0, 0.1422], ["Pd", "2n", 0.4208, 0.5, 0.3642], ["Ag", "1b", 0, 0.5, 0], ["Ag", "2n", 0.0546, 0.5, 0.342], ["Ag", "2n", 0.3536, 0.5, 0.8759]]}}, "values": {"formation_energy_eV_per_atom": -0.344, "energy_above_hull_meV_per_atom": 62, "cohesive_energy_eV_per_atom": 3.05, "band_gap_eV": 0.0, "states_at_fermi_level_per_eV_per_atom": 0.37, "unenhanced_sommerfeld_coefficient_mJ_per_K2_per_mol_of_atoms": 0.88, "density_g_per_cm3": 6.44, "volume_Å3_per_atom": 25.83, "magnetic_order": "none", "dimensions_of_bonding": 3, "is_polar": false, "nearest_neighbours_Å": {"Pd–Pd": 2.67, "Pd–Ag": 2.73, "Ag–Ag": 2.88, "Sr–Pd": 3.09, "Sr–Ag": 3.22}, "neighbours": {"Sr1": "6 Ag (2 at 3.24, 2 at 3.30 and 2 at 3.53 Å) and 4 Pd at 3.25 Å", "Sr2": "2 Pd at 3.09 Å and 8 Ag at 3.22 to 3.53 Å", "Pd": "1 Pd at 2.67 Å, 2 Ag at 2.73 and 2.76 Å and 6 Sr (2 at 3.09 and 4 at 3.25 Å)", "Ag1": "4 Ag (2 at 2.88 and 2 at 2.93 Å) and 4 Sr at 3.22 Å", "Ag2": "1 Pd at 2.76 Å, 3 Ag (2 at 2.93 and 1 at 3.43 Å) and 6 Sr (2 at 3.24, 2 at 3.32 and 2 at 3.53 Å)", "Ag3": "1 Pd at 2.73 Å, 3 Ag (1 at 2.88, 1 at 3.03 and 1 at 3.43 Å) and 6 Sr (2 at 3.23, 2 at 3.30 and 2 at 3.53 Å)"}, "shortest_distances_of_other_pairs_Å": {"Sr–Sr": 3.97}, "lowest_mixture_of_other_formulas": [{"formula": "SrAg2", "space_group": "Imma", "share_of_atoms": 0.545, "formation_energy_eV_per_atom": -0.287, "structure_is_from": "the Materials Project"}, {"formula": "Sr2Pd2Ag", "space_group": "Immm", "share_of_atoms": 0.455, "formation_energy_eV_per_atom": -0.55, "structure_is_by_analogy": true}], "energy_above_that_mixture_meV_per_atom": 62}, "notes_on_the_results": {"notes": ["DFT reaches this structure both by itself and after a learned potential has taken the relaxation's first steps. No distortion of lower symmetry was looked for, except any that an order of spins or orbitals brings, so the crystal may be unstable against one.", "No lower state came from starting with parallel spins."]}, "run_times": {"relaxation_and_ground_state": ["The learned potential PET-MAD, first guess at the structure, which DFT may not use (11 atoms): 13 s on 4 vCPUs (AMD EPYC).", "r²SCAN single point, 3 runs (11 atoms): from 13 s (120 k-points, light settings) to 16 s (36 k-points, spin-polarised) on 4 vCPUs (AMD EPYC), summing to 45 s.", "r²SCAN single point, 3 runs (11 atoms): from 9 s (120 k-points, spin-polarised, light settings) to 15 s (320 k-points) on 16 vCPUs (AMD EPYC), summing to 34 s.", "r²SCAN relaxation, 3 runs (11 atoms): from 10 s (60 k-points, 7 steps) to 25 s (320 k-points, 4 steps) on 16 vCPUs (AMD EPYC), summing to 58 s.", "r²SCAN single point with band energies (11 atoms, 168 k-points, bands at 228 k-points): 17 s on 16 vCPUs (AMD EPYC).", "Together these used 33 vCPU-minutes."]}}